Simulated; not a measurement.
{"formula": "Sn4AsSe6", "space_group": "Cc", "property": "Bader charges", "method": {"name": "r²SCAN+rVV10, with Bader's analysis of the density", "program": "our DFT code", "known_error": "In our tests on over 100 crystals, our DFT code's and VASP's mean charges of an element differed by 0.01 e in the median, and by about 0.3 e at most, in perchlorates, where our DFT code's match a calculation with all the electrons."}, "notes": ["Sites are numbered by element in the order of the structure's list, and are given only where an element's atoms differ by 0.05 e or more.", "A Bader charge is not an oxidation state: in a salt it's usually smaller, and in an alloy it also counts how the atoms share the space.", "Our own script averages the atoms' charges, and gives any maximum of the density on a bond between two like atoms of a non-metal or metalloid to those atoms.", "Electrons between the atoms, as in an electride, count as an atom's unless the density has a maximum there.", "The values leave out spin–orbit coupling."], "structure": {"cell": {"a": 16.927, "b": 6.718, "c": 13.67, "beta": 126.85}, "sites": [["Sn", "4a", 0, 0.1215, 0], ["Sn", "4a", 0.0481, 0.3327, 0.3282], ["Sn", "4a", 0.1957, 0.1735, 0.7788], ["Sn", "4a", 0.36, 0.2524, 0.1852], ["As", "4a", 0.2679, 0.2336, 0.5324], ["Se", "4a", 0.0511, 0.2699, 0.5395], ["Se", "4a", 0.0673, 0.2433, 0.8527], ["Se", "4a", 0.1607, 0.2166, 0.2215], ["Se", "4a", 0.337, 0.4813, 1.0058], ["Se", "4a", 0.3475, 0.2573, 0.7484], ["Se", "4a", 0.378, -0.0017, 0.037]], "relaxed_in": "r²SCAN+rVV10", "starting_structure": "a calculated one from the Alexandria database"}, "values": {"mean_charges_e": {"Sn": 0.94, "As": 0.4, "Se": -0.69}, "charges_of_unlike_sites_e": {"Sn1": 0.91, "Sn2": 0.93, "Sn3": 1.02, "Sn4": 0.89, "Se1": -0.8, "Se2": -0.82, "Se3": -0.8, "Se4": -0.58, "Se5": -0.6, "Se6": -0.55}, "mean_basin_volumes_Å3": {"Sn": 25.3, "As": 21.6, "Se": 31.3}}, "ground_state": {"method": "r²SCAN+rVV10", "program": "our DFT code", "energy_above_hull_meV_per_atom": 151, "magnetic_order": "none"}, "notes_on_the_results": {"notes": ["The remaining notes are on the crystal's structure and ground state.", "The ground state's Fermi level lies about 0.3 eV below a gap of about 0.6 eV, with 2 holes between them for every 22 atoms."]}, "run_times": {"this_property": ["Our DFT code, r²SCAN+rVV10 single point with Bader charges (22 atoms, 180 k-points): 3.1 min on 16 vCPUs (Intel Xeon)."]}}